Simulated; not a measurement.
{"formula": "Ti3Nb3Sb2", "space_group": "R32", "property": "orbital make-up of the electronic states", "method": {"name": "r²SCAN, with Löwdin's projections of the states", "program": "our DFT code", "known_error": "In our tests on 61 crystals, our DFT code and VASP agreed within 0.05 eV on a centre and 1 point on a share nine times in ten, but another choice of orbitals often changes a share by 10 to 60% of itself, and typically moves a centre by 0.1 eV, or by 0.3 for an early metal's d and 0.7 for a metal's p."}, "notes": ["Our DFT code projects the states on free atoms' orbitals, made orthogonal by Löwdin's method, and our own script averages over energy, so counts and shares are approximate.", "A shell's centre is the mean energy of the middle 80% of its filled states, over all its element's atoms, and its marks are the means around their 10% and 90% points. Its count includes its share of the bonds, so a formally empty shell has one too.", "Energies are from the Fermi level, and states are counted down to −17 eV. A shell may have gaps between its marks, so its centre is a mean and needn't be a level. Weight in a distant band can pull a mark far out, and the centre too.", "Densities of states are of both spins, and are converged to about 5%, except beside narrow peaks and in dips. Those at the Fermi level are averaged over about 0.1 eV, so beside a steep edge they take in its tail.", "The rest of the states lies in shells that aren't named, such as most elements' outer s, or in no orbital, as between the atoms. Most metals' empty p shells aren't projected on, so their neighbours' counts and shares take in part of that weight.", "These states are calculated without spin–orbit coupling, which would split Sb 5p."], "values": {"filled_shells": {"Ti 3d": {"electrons_per_atom": 2.9, "centre_eV": -1.4, "lower_mark_eV": -4.0, "upper_mark_eV": -0.2}, "Nb 4d": {"electrons_per_atom": 4.5, "centre_eV": -1.74, "lower_mark_eV": -4.6, "upper_mark_eV": -0.3}, "Sb 5s": {"electrons_per_atom": 1.4, "centre_eV": -10.57, "lower_mark_eV": -11.0, "upper_mark_eV": -8.6}, "Sb 5p": {"electrons_per_atom": 3.6, "centre_eV": -4.12, "lower_mark_eV": -5.4, "upper_mark_eV": -1.9}}, "states_at_the_fermi_level_per_eV_per_atom": 1.17, "mean_states_per_eV_per_atom_in_ranges_from_the_fermi_level": {"−1.5 to 0 eV": 1.11, "−0.3 to 0 eV": 1.36, "0 to 0.3 eV": 1.06, "0 to 1.5 eV": 0.63}, "shares_at_the_fermi_level_percent": {"Ti 3d": 51, "Nb 4d": 36, "Sb 5p": 3, "the rest": 9}, "states_at_the_fermi_level_per_eV_per_atom_of_its_element": {"Ti 3d": 1.6, "Nb 4d": 1.12, "Sb 5s": 0.02, "Sb 5p": 0.15}}, "structure": {"cell": {"a": 7.434, "c": 9.021}, "sites": [["Ti", "9d", 0.7401, 0, 0], ["Nb", "9e", 0.2463, 0, 0.5], ["Sb", "6c", 0, 0, 0.2431]], "relaxed_in": "r²SCAN", "starting_structure": "a calculated one from the Open Quantum Materials Database"}, "ground_state": {"method": "r²SCAN", "program": "our DFT code", "energy_above_hull_meV_per_atom": 5, "magnetic_order": "none"}, "notes_on_the_results": {"notes": ["Within 1.5 eV of the Fermi level the density of states, per eV and atom and averaged over about 0.1 eV, is highest (1.41) at −0.25 eV. It stays above half of that from −2.18 to +0.28 eV, which reaches beyond those 1.5 eV. Within 1.5 eV of the Fermi level it is lowest (0.32) at +0.55 eV."]}, "run_times": {"this_property": ["Our DFT code, r²SCAN single point with density of states (8 atoms, 7×7×7 k-mesh, 13×13×13 k-mesh for the density of states): 26 s on 16 vCPUs (AMD EPYC)."]}}